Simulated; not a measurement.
{"formula": "CaBe2Ge2", "space_group": "P4/nmm", "property": "Bader charges", "method": {"name": "r²SCAN, with Bader's analysis of the density", "program": "our DFT code", "known_error": "In our tests on over 100 crystals, our DFT code's and VASP's mean charges of an element differed by 0.01 e in the median, and by about 0.3 e at most, in perchlorates, where our DFT code's match a calculation with all the electrons."}, "notes": ["Sites are numbered by element in the order of the structure's list, and are given only where an element's atoms differ by 0.05 e or more.", "A Bader charge is not an oxidation state: in a salt it's usually smaller, and in an alloy it also counts how the atoms share the space.", "Our own script averages the atoms' charges, and gives any maximum of the density on a bond between two like atoms of a non-metal or metalloid to those atoms.", "Electrons between the atoms, as in an electride, count as an atom's unless the density has a maximum there."], "structure": {"origin_choice": 2, "cell": {"a": 4.01, "c": 9.846}, "sites": [["Ca", "2c", 0.25, 0.25, 0.2453], ["Be", "2a", 0.75, 0.25, 0], ["Be", "2c", 0.25, 0.25, 0.6352], ["Ge", "2b", 0.75, 0.25, 0.5], ["Ge", "2c", 0.25, 0.25, 0.8677]], "relaxed_in": "r²SCAN", "starting_structure": "a measured one from the Crystallography Open Database"}, "values": {"mean_charges_e": {"Ca": 1.38, "Be": 1.39, "Ge": -2.08}, "charges_of_unlike_sites_e": {"Ge1": -1.45, "Ge2": -2.7}, "mean_basin_volumes_Å3": {"Ca": 13.2, "Be": 3.6, "Ge": 29.4}}, "ground_state": {"method": "r²SCAN", "program": "our DFT code", "energy_above_hull_meV_per_atom": 28, "magnetic_order": "none"}, "run_times": {"this_property": ["Our DFT code, r²SCAN single point with Bader charges (10 atoms, 576 k-points): 32 s on 4 vCPUs (AMD EPYC)."]}}